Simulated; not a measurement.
{"formula": "La2Pt3Ga5", "space_group": "Ibam", "property": "plasma frequency and Fermi velocity", "method": {"name": "r²SCAN", "program": "The DFT code and BoltzTraP2 26.3.1", "known_error": "In our tests on 28 metals, its plasma frequencies missed the measured ones by 13% in the median and were mostly too high, most of all in the magnets Fe and FeSn, at 1.7 and 2.6 times the measured."}, "notes": ["BoltzTraP2 interpolated the bands from 6141 irreducible k-points. The sums over the Fermi surface are at 300 K, without spin–orbit coupling. The plasma frequency is Drude's, unscreened. All electrons are taken to have one mean free path λ, which isn't calculated. Correlations that make electrons heavier are left out."], "values": {"plasma_frequency_eV": 2.61, "rms_fermi_velocity_1e5_m_per_s": 3.12, "resistivity_times_mean_free_path_1e-16_ohm_m2": 25.3, "lowest_plasma_frequency_eV": 2.33, "highest_plasma_frequency_eV": 3.07, "resistivity_times_mean_free_path_along_best_axis_1e-16_ohm_m2": 19.1, "resistivity_times_mean_free_path_along_worst_axis_1e-16_ohm_m2": 32.7}, "structure": {"cell": {"a": 10.437, "b": 12.624, "c": 5.902}, "sites": [["La", "8j", 0.2273, 0.3672, 0], ["Pt", "4a", 0, 0, 0.25], ["Pt", "8j", 0.1079, 0.6402, 0], ["Ga", "4b", 0.5, 0, 0.25], ["Ga", "8g", 0, 0.2191, 0.25], ["Ga", "8j", 0.1549, 0.1043, 0]], "relaxed_in": "r²SCAN", "starting_structure": "a calculated one from the Alexandria database"}, "ground_state": {"method": "r²SCAN", "program": "dft", "energy_above_hull_meV_per_atom": 0, "magnetic_order": "none"}, "notes_on_the_results": {"notes": ["The plasma frequency is 3.07 eV along c, 2.38 along b and 2.33 along a, with a root mean square of 2.61. On their own k-mesh, these sums have 0.52 states per eV and atom at the Fermi level.", "The resistivity times λ is 19.1 × 10⁻¹⁶ Ω m² along c, 28.2 along b and 32.7 along a, with a harmonic mean of 25.3."]}, "run_times": {"this_property": ["r²SCAN single point with band energies, 19 runs (20 atoms, 144 k-points): from 31 s (bands at 51 k-points) to 4.3 min (bands at 877 k-points) on 16 vCPUs, summing to 45 min.", "BoltzTraP2, band interpolation and Boltzmann transport, 5 runs (20 atoms, 8 bands): from 3 s (51 irreducible k-points) to 34 s (1,976 irreducible k-points) on 4 vCPUs (AMD EPYC), summing to 50 s.", "BoltzTraP2, band interpolation and Boltzmann transport (20 atoms, 8 bands, 6,141 irreducible k-points): 2.6 min on 32 vCPUs (AMD EPYC).", "Together these used 13 vCPU-hours."]}}